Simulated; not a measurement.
{"formula": "KZnBe3F9", "space_group": "P-6c2", "property": "surface energy and band edges", "of": {"face": "(1 0 -1 0)", "terminations": ["half a plane of F, with F at 0.81 Å and Be at 1.29 Å beneath it as cut", "half a plane of F, with Be at 0.62 Å beneath it as cut"]}, "method": {"name": "r²SCAN on a slab", "program": "dft"}, "notes": ["The cut leaves half of one plane on each side, and a face that ends in a whole plane can have very different values.", "The cut breaks 9.5 K–F (2.71 to 3.44 Å) and 6.3 Be–F (1.57 to 1.58 Å) bonds per nm², for the two new faces together.", "The slab's two sides differ, so its energy and stress are their means, and any pair of numbers is in the order of the terminations.", "The slab is bare and stoichiometric. A learned potential (PET-OMat) chose its cut.", "The remaining notes are on the crystal's structure and ground state.", "The gap of a halide in r²SCAN is typically 25 to 35% too narrow, by our tests."], "caution": "Some of these results are doubtful; see the notes after them.", "structure": {"cell": {"a": 6.566, "c": 9.635}, "sites": [["K", "2a", 0, 0, 0], ["Zn", "2c", "1/3", "2/3", 0], ["Be", "6k", 0.4475, 0.0555, 0.25], ["F", "6k", 0.4237, 0.2833, 0.25], ["F", "12l", 0.0822, 0.4094, 0.1182]], "relaxed_in": "r²SCAN", "starting_structure": "a measured one from the Crystallography Open Database", "slab": {"atoms": 84, "thickness_A": 17.1, "surface_cell": {"a": 6.57, "b": 9.63, "gamma": 90.0}}}, "values": {"mean_surface_energy_J_per_m2": null, "ionisation_energy_eV": null, "electron_affinity_eV": null}, "ground_state": {"method": "r²SCAN", "program": "dft", "energy_above_hull_meV_per_atom": 0, "magnetic_order": "none"}, "notes_on_the_results": {"notes": ["As cut, the slab has an electric field inside, from a polar cut or from charge that passes between its sides, and it wasn't relaxed. Another termination of this face needn't have one. Such a field tilts a slab's levels, and makes its energy depend on its thickness. So its figures are unreliable, and none is given as a value."], "on_the_method": {"known_error": "None applies, since it gives no value."}}, "run_times": {"this_property": ["The learned potential PET-OMat, first guess at the structure, which DFT may not use (28 atoms): 14 s on 4 vCPUs (AMD EPYC).", "The learned potential PET-OMat, screening and relaxations of candidate slabs, 7 runs: from 96 s (at most 128 atoms, 1 face) to 8.6 min (at most 128 atoms, 9 faces) on 16 vCPUs, summing to 31 min.", "r²SCAN single point, 21 runs: from 25 s (56 atoms, 24 k-points) to 33 min (168 atoms, 25 k-points, cell with vacuum) on 16 vCPUs, summing to 83 min.", "r²SCAN single point, 5 runs (28 atoms): from 34 s (48 k-points) to 49 s (56 k-points) on 4 vCPUs (Intel Xeon), summing to 3.5 min.", "r²SCAN relaxation in a fixed cell, 5 runs (cell with vacuum): from 60 s (112 atoms, 4 k-points, 6 steps) to 2.7 min (168 atoms, 4 k-points, 8 steps) on 16 vCPUs, summing to 9.1 min.", "r²SCAN single point with band energies, 2 runs (168 atoms, 6 k-points, bands at 12 k-points, cell with vacuum): 4.2 to 6.0 min each on 16 vCPUs (Intel Xeon).", "r²SCAN single point with band energies, 2 runs (28 atoms, bands at 1 k-point): 12 s (18 k-points) and 16 s (48 k-points) on 4 vCPUs (Intel Xeon).", "HSE06 single point with band energies (28 atoms, 18 k-points, bands at 1 k-point): 26 s on 16 vCPUs (Intel Xeon).", "HSE06 single point, 2 runs (112 atoms, 4 k-points, cell with vacuum): 3.6 to 5.3 min each on 16 vCPUs (Intel Xeon).", "Together these used 38 vCPU-hours.", "These runs were for 9 cuts of its faces together."]}}